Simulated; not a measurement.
{"formula": "Sc2(CO3)3", "space_group": "I2_13", "property": "refractive index and optical absorption", "method": {"name": "r²SCAN by independent particles, moved to HSE06's gap, without excitons, local fields, phonons or spin–orbit coupling", "program": "dft", "known_error": "In our tests on 54 crystals with direct gaps over 1.2 eV, it missed the refractive index measured below the gap by 3% on average, while Abbe numbers were about a quarter too high, and absorption near the edge was often only half the measured."}, "notes": ["The onsets share the error of HSE06's gap. In our tests on 19 crystals other than halides to which it gave over 6 eV, HSE06 missed the measured gap, mostly an edge of absorption, by 0.65 eV on average, and was usually too narrow.", "Coordinates of k are in the reciprocal axes of the conventional cell.", "The remaining notes are on the crystal's structure and ground state.", "The gap in r²SCAN is typically 20 to 30% too narrow, by our tests."], "values": {"refractive_index_at_long_wavelengths": 1.71, "electronic_permittivity": 2.91, "refractive_index_at_589_nm": 1.73, "abbe_number": 42, "onset_of_direct_absorption_at_1_per_μm_eV": 6.59, "onset_above_band_gap_eV": 0.01, "onset_of_direct_absorption_at_10_per_μm_eV": 6.61, "direct_absorption_at_589_nm_per_μm": 0, "efficiency_of_an_ideal_solar_cell_0.5_μm_thick_by_direct_absorption_percent": 0.0}, "structure": {"cell": {"a": 8.806}, "sites": [["Sc", "8a", 0.0421, 0.0421, 0.0421], ["C", "12b", 0.3556, 0, 0.25], ["O", "12b", 0.498, 0, 0.25], ["O", "24c", 0.0173, 0.1249, 0.2824]], "relaxed_in": "r²SCAN", "starting_structure": "a guess, made by putting other elements into another crystal's structure, and relaxing or resizing it with learned potentials"}, "ground_state": {"method": "r²SCAN", "program": "dft", "energy_above_hull_meV_per_atom": 0, "magnetic_order": "none"}, "notes_on_the_results": {"notes": ["Every transition is moved up by 1.41 eV, which makes the least direct gap 6.59 eV, as in HSE06. That is also its band gap, to within 0.02 eV.", "The transition across r²SCAN's least direct gap, at a point near k = (0.62, 0, 0), is weak: its Kane energy 2|p|²/m is 0.21 eV, as a mean over polarisations. The first transition at that point whose mean Kane energy is 1 eV or more lies 0.30 eV higher. But absorption is strong just above that gap, so the transition across the least direct gap doesn't describe the edge.", "Up to 14 eV, the mean ε₂, smoothed, has peaks of 5.2 at 7.1 eV, 3.4 at 7.9 eV, 4.6 at 9.6 eV and 0.86 at 12.1 eV."]}, "run_times": {"this_property": ["HSE06 single point with band energies (28 atoms, 3×3×3 k-mesh, bands at 6 k-points): 49 s on 16 vCPUs (AMD EPYC).", "r²SCAN single point with independent-particle optics, 2 runs (28 atoms, 4×4×4 k-mesh): 26 s (1 k-point for the optics, 70 empty bands) and 4.5 min (97 empty bands) on 4 vCPUs (AMD EPYC).", "Together these used 33 vCPU-minutes."]}}